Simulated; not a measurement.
{"formula": "Cs2PaF7", "space_group": "C2/c", "property": "Seebeck coefficient against doping and temperature", "of": {"carriers": "holes"}, "method": {"name": "Boltzmann equation at a constant relaxation time, on HSE06's bands with spin–orbit coupling, as our own script fitted them to its levels and r²SCAN's", "program": "The DFT code and BoltzTraP2 26.3.1", "known_error": "In our only tests with gaps over 1 eV in r²SCAN, on three oxides and TiCoSb, whose gaps reach 2.2 eV, it fell short of all 14 measured coefficients, typically by a third."}, "notes": ["BoltzTraP2 interpolated the bands from 37 k-points that symmetry leaves distinct, and misses further points near the edges by about 1 meV.", "Each mass is that of one parabolic band with as many holes and the same conductivity or Seebeck coefficient.", "The values without an axis are for grains of all orientations side by side. In so low a symmetry the axes are the conductivity's principal ones, which are found anew at each doping and temperature.", "While one sign of carrier conducts, the coefficient depends on how the relaxation time changes with energy, and not on its length. The second set of values has scattering in proportion to the density of states, which in doped crystals missed measurements by more, nearly always falling short, and sometimes had the wrong sign.", "Doping only moves the Fermi level in the static crystal's bands, which is crude at 10²¹ per cm³. Phonon drag and polarons are left out, and whether the crystal can be so doped or so heated isn't calculated.", "The remaining notes are on the crystal's structure and ground state.", "Few compounds of Pa have been made, so a missing competing phase is likelier than usual.", "Where empty 5f levels set the gap, that in r²SCAN can be far narrower than a hybrid functional's, and we haven't tested it against measurement.", "With spin–orbit coupling a gap in r²SCAN is usually too narrow, so it needn't be nearer the real one than the gap without."], "caution": "Some of these results are doubtful; see the notes after them.", "values": {"net_doping_per_cm3": [1e+18, 1e+19, 1e+20, 1e+21], "seebeck_coefficient_microvolt_per_K": {"300 K": [746, 548, 349, 148], "600 K": [784, 586, 387, 185], "900 K": [813, 615, 416, 216]}, "seebeck_coefficient_with_scattering_by_density_of_states_microvolt_per_K": {"300 K": [704, 506, 308, 115], "600 K": [765, 566, 368, 168], "900 K": [800, 601, 403, 204]}, "seebeck_coefficient_by_axis_microvolt_per_K": {"best conducting": {"300 K": [747, 549, 350, 149], "600 K": [786, 587, 388, 186], "900 K": [816, 618, 419, 220]}, "second": {"300 K": [745, 546, 348, 149], "600 K": [782, 584, 385, 182], "900 K": [810, 612, 413, 212]}, "third": {"300 K": [744, 545, 347, 146], "600 K": [784, 585, 386, 184], "900 K": [808, 610, 411, 210]}}, "conductivity_over_relaxation_time_1e18_per_ohm_m_s": {"300 K": [0.0009, 0.0089, 0.088, 0.72], "600 K": [0.00044, 0.0044, 0.044, 0.38], "900 K": [0.0003, 0.003, 0.029, 0.27]}, "conductivity_over_relaxation_time_by_axis_1e18_per_ohm_m_s": {"best conducting": {"300 K": [0.0015, 0.015, 0.15, 1.2], "600 K": [0.00076, 0.0076, 0.075, 0.66], "900 K": [0.00052, 0.0051, 0.051, 0.47]}, "second": {"300 K": [0.00059, 0.0059, 0.058, 0.47], "600 K": [0.00029, 0.0029, 0.029, 0.25], "900 K": [0.00019, 0.0019, 0.019, 0.17]}, "third": {"300 K": [0.00057, 0.0057, 0.055, 0.45], "600 K": [0.00028, 0.0028, 0.027, 0.24], "900 K": [0.00018, 0.0018, 0.018, 0.17]}}, "fermi_level_below_the_valence_band_top_eV": {"300 K": [-0.19, -0.13, -0.07, 0.0], "600 K": [-0.42, -0.3, -0.18, -0.05], "900 K": [-0.66, -0.48, -0.3, -0.11]}, "conductivity_mass_in_electron_masses": {"300 K": [31, 32, 32, 39], "600 K": [64, 64, 65, 73], "900 K": [95, 95, 96, 110]}, "seebeck_mass_in_electron_masses": {"300 K": [7.1, 7.1, 7.0, 6.0], "600 K": [4.8, 4.8, 4.7, 4.2], "900 K": [4.0, 4.0, 3.9, 3.7]}, "highest_power_factor_over_relaxation_time_1e10_W_per_m_K2_s": {"300 K": 1.8, "600 K": 1.3, "900 K": 1.3}, "doping_at_that_power_factor_per_cm3": {"300 K": 5e+20, "600 K": 8e+20, "900 K": 1e+21}, "seebeck_coefficient_at_that_power_factor_microvolt_per_K": {"300 K": 202, "600 K": 202, "900 K": 216}, "gap_of_these_bands_eV": 6.01}, "structure": {"cell": {"a": 14.459, "b": 7.305, "c": 8.3, "beta": 122.63}, "sites": [["Cs", "8f", 0.1703, 0.0122, 0.1197], ["Pa", "4e", 0, 0.4693, 0.25], ["F", "4e", 0, 0.1653, 0.25], ["F", "8f", 0.0688, 0.3778, 0.0752], ["F", "8f", 0.1052, 0.3002, 0.7882], ["F", "8f", 0.1626, 0.38, 0.4725]], "relaxed_in": "r²SCAN", "starting_structure": "a measured one from the Crystallography Open Database"}, "ground_state": {"method": "r²SCAN", "program": "dft", "energy_above_hull_meV_per_atom": 0, "magnetic_order": "none"}, "notes_on_the_results": {"notes": ["The holes are so heavy that they may hop rather than move in bands, which the calculation assumes.", "The bands are r²SCAN's, corrected by a fit to HSE06's own levels at 37 k-points. Near the edges the fit misses a point that is left out of it by about 1 meV, on average.", "The bands have a gap of 6.01 eV, against a gap of 4.34 eV in r²SCAN with spin–orbit coupling. HSE06 places f bands only roughly, so these results would be unreliable if the narrow f bands of Pa lay near a band edge, which this calculation doesn't tell.", "Within 0.3 eV of their top, the valence bands have maxima at Γ (one valley), at Γ (one valley, 0.08 eV lower) and at Γ (one valley, 0.30 eV lower).", "The highest power factor is sought among the dopings of 10¹⁷ to 10²¹ per cm³ that give the coefficient the carriers' own sign, and leave the Fermi level within 0.5 eV of the gap. At 900 K it is still rising at one of those limits."]}, "run_times": {"this_property": ["r²SCAN+SOC single point with band energies, 3 runs (20 atoms, 30 k-points): from 29 s (bands at 7 k-points) to 61 s (bands at 37 k-points) on 16 vCPUs (Intel Xeon), summing to 2.0 min.", "Gaussian-process model of a hybrid's correction to the bands, 3 runs: 1 to 2 s each on 4 vCPUs (AMD EPYC), summing to 4 s.", "HSE06+SOC single point with band energies, 3 runs (20 atoms, 16 k-points, light settings): from 18 min (bands at 9 k-points) to 34 min (bands at 12 k-points) on 32 vCPUs (Intel Xeon), summing to 78 min.", "BoltzTraP2, band interpolation and Boltzmann transport (20 atoms, 32 bands, 37 irreducible k-points): 6 s on 4 vCPUs (AMD EPYC).", "BoltzTraP2, band interpolation and search for valleys (20 atoms, 32 bands, 37 irreducible k-points): 2 s on 4 vCPUs (AMD EPYC).", "Together these used 42 vCPU-hours."]}}